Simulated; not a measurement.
{"formula": "Rb2SrV3F12", "space_group": "C2/m", "property": "band gap", "method": {"name": "HSE06, without phonons or spin–orbit coupling", "program": "dft", "known_error": "In our tests on 44 magnetic insulators of 3d metals, HSE06 missed the measured gap, mostly an edge of absorption, by 0.7 eV on average, and was usually too wide."}, "notes": ["HSE06 can hold up moments and open a false gap in a compound that is really a metal, as many with one d electron or a mixed valence are.", "Coordinates of k are in the reciprocal axes of the conventional cell.", "The remaining notes are on the crystal's structure and ground state.", "r²SCAN+U can choose the wrong magnetic order, or give one to a crystal that really has none.", "With a U, an order of the d orbitals can distort a crystal far more than it really does."], "caution": "The crystal's structure or ground state is in some doubt; see the notes after the results.", "values": {"band_gap_eV": 1.04, "gap_type": "direct", "valence_top_at": "zone-boundary point k = (1, 0, 0)", "conduction_bottom_at": "zone-boundary point k = (1, 0, 0)", "least_direct_gap_eV": 1.04, "sizes_of_the_largest_moments_within_atomic_spheres_μB": {"V": 2.18}}, "structure": {"cell": {"a": 12.601, "b": 7.453, "c": 7.648, "beta": 125.95}, "sites": [["Rb", "4i", 0.3967, 0, 0.6581], ["Sr", "2a", 0, 0, 0], ["V", "2c", 0, 0, 0.5], ["V", "4e", 0.25, 0.25, 0], ["F", "4i", 0.1076, 0, 0.3801], ["F", "4i", 0.2356, 0, 0.0799], ["F", "8j", 0.114, 0.2063, 0.6986], ["F", "8j", 0.1163, 0.296, 0.0401]], "relaxed_in": "r²SCAN+U (U = 1 eV on V)", "starting_structure": "a calculated one from the Alexandria database"}, "ground_state": {"method": "r²SCAN+U", "program": "dft", "energy_above_hull_meV_per_atom": 15, "band_gap_eV": 0.3, "magnetic_order": "ferromagnetic", "kind_of_order_is_decided_in_this_method": false}, "notes_on_the_results": {"notes": ["Both edges belong to the majority spin.", "The remaining notes are on the crystal's structure and ground state.", "The crystal's relaxation moved far from the starting structure.", "The crystal's relaxation began in space group R-3m with 18 atoms in the primitive cell, and didn't keep that symmetry.", "The magnetic order is undecided, since the lowest states are too close to rank with confidence."]}, "run_times": {"this_property": ["HSE06 single point with band energies, 2 runs (18 atoms, 3×3×3 k-mesh, spin-polarised): 55 s (bands at 6 k-points) and 1.7 min (bands at 5 k-points) on 16 vCPUs (Intel Xeon)."]}}